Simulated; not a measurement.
{"film": "amorphous In–Ga–Zn oxide (In:Ga:Zn = 1:3:6)", "defect": "one added H", "method": "Plane-wave PAW DFT in VASP 6.6.1, with the potentials In_d, Ga_d_GW, Zn, O and H, at 450 eV, in a periodic amorphous cell of about 72 metal atoms, made self-consistent at the one k-point (¼, ¼, ¼). Each run begins with a rough one in PBEsol, which in a charged cell gives a BRMIX warning, as it starts from neutral atoms. Every run is a single point at a structure that r²SCAN relaxed in our DFT code, in a cell that a learned potential had quenched. A defect's structure is a minimum from a search about one site. It needn't be the lowest there, nor its charge the stable one. The cell has one defect for about 100 O, and a uniform background cancels any charge. Its O are matched to the perfect film's by the least movement, which also names any vacant site, and a distance from the defect is from the nearest of that site and its H. r²SCAN and LAK are meta-GGAs, and HSE06 is a screened hybrid. A quadrupole coupling, as NMR sees it, is C_Q = eQV_zz/h, where V_zz is the largest principal value in size of the electric field gradient at the nucleus, with the atoms at rest and no spin. η is that tensor's asymmetry, from 0 to 1, and near 1 the sign of C_Q means little. Q is 2.85783 for ²H, −25.58 for ¹⁷O, 772 for ¹¹⁵In, 107 for ⁷¹Ga and 122 for ⁶⁷Zn, in mb (Pyykkö, Mol. Phys. 116, 1328, 2018), the last good to 8%. The cores are frozen, so their polarisation is left out. The atoms described are any H, any hydroxyl's O, the nearest metal to any H on metal and, where electrons are trapped, the nearby metal or pair of metals whose spheres gain most s electrons in r²SCAN. Beside an H, those must also match the metals that hold the electrons in our DFT code. If that leaves no O or no metal, the most changed one is added, which is that within 4 Å whose 1s level the defect moves most, up or down. In, Ga and Zn count as bonded to O within 2.65, 2.35 and 2.5 Å, and to H within 2.45, 2.2 and 2.25, and H to O within 1.3.", "film's_making": "The film is modelled by 8 cubic, periodic and stoichiometric cells of 154 atoms, with no surface and no hydrogen of their own. A learned potential cooled each from a melt, at 10 K/ps from 1,900 to 700 K, at no pressure. r²SCAN relaxed the cells to zero pressure, though a cube keeps a shear stress of about 1 GPa, and aged them: it put a vacancy (neutral, and +2) or a proton at each O, or a hydride beside each metal atom, relaxed, undid that and relaxed again, and kept any form that was over 0.04 eV lower with no O–O or metal–metal bond. A wider search can still find lower ones. A sputtered or ALD film isn't made so, and its structure may differ.", "known_errors": "Against PySCF's r²SCAN with all electrons in 11 small molecules, the gradients at In, Ga and Zn were on average 10 to 12% too small with the usual potentials, and 2 to 4% with semicore ones, which free the next s and p shells. With either they were about 4% too small at O, and 3% too large at H. In four cells of amorphous InGaZnO₄, semicore potentials raised In's by 10%, Ga's by 9% and Zn's by 4%. No value here is corrected for that. In five defects' cells with the usual potentials, a cutoff of 600 eV or four k-points moved an element's in r²SCAN by under 1% on average. No larger cell was tried, and no second code has repeated a film.", "lab_check": "Against seven measured couplings of Zn, Ga and O in crystalline oxides and hydroxides, r²SCAN's median miss was 20%, which misses our bar of 15%, LAK's 20% and HSE06's 18%. r²SCAN's were 20 to 26% too small at three Ga, 43% at the one Zn, and up to 17% too large at three O. With semicore potentials, which we tried afterwards, its median miss was 18%. We found none at In or H, or in a film.", "series": "Quadrupole couplings: added H atoms in amorphous In–Ga–Zn oxide (In:Ga:Zn = 1:3:6)", "cell": {"name": "cell 4, site 107", "atoms_with_no_defect": "In7 Ga21 Zn42 O84", "side_Å": 12.47, "film's_density_g/cm³": 5.44}, "charge": "−1", "hydrogen_is": "a hydroxyl", "atoms_within_4_Å_of_the_defect_or_described_below,_by_their_numbers_in_this_cell,_xyz_in_Å": "H 154: 0.00 0.00 0.00; O 139: 0.76 -0.38 0.48; O 76: -0.45 1.52 -1.25; Zn 50: 1.54 1.23 1.46; Zn 33: 2.03 -1.55 -0.63; Zn 34: 1.57 1.19 -1.83; O 109: -2.25 -1.00 -1.11; O 99: -1.13 -2.22 1.23; Ga 7: 0.62 -1.90 1.94; Ga 10: -2.02 0.75 -1.81; Ga 11: -2.51 -1.06 0.77; O 75: -2.42 0.68 1.38; O 145: 0.03 2.51 1.76; O 98: 2.36 2.04 -0.22; Zn 55: -0.45 3.11 -0.09; Zn 67: -1.21 1.45 2.80; O 114: 0.96 -0.71 3.26; O 107: 3.20 -0.23 -1.35; O 132: 2.11 -2.64 0.98; O 77: 1.57 -2.70 -2.10; O 112: 3.42 -0.03 1.74; Zn 48: 2.71 1.70 -4.01", "about_this_form": ["The perfect film here is a lower form of the cell, to which the search for this defect led.", "Its H is bonded as at charge +1, and metals nearby trap the two further electrons. Except in Ga-rich films with no In, such forms nearly always lie over their site's form at +1 in HSE06, even with the Fermi level at the conduction edge."], "nuclei": [{"nucleus": "²H of atom 154", "is": "a hydroxyl's H", "neighbours_(and_how_many_O_each_metal_has)": "nearest O at 0.974 and 2.01 Å; its O has Zn at 2.04 Å (5 O), Zn at 2.05 Å (4 O), Ga at 2.11 Å (5 O)", "C_Q_MHz": {"r²SCAN": 0.271, "LAK": 0.271, "HSE06": 0.272}, "η": {"r²SCAN": 0.02, "LAK": 0.02, "HSE06": 0.02}}, {"nucleus": "¹⁷O of atom 139", "is": "a hydroxyl's O", "neighbours_(and_how_many_O_each_metal_has)": "Zn at 2.04 Å (5 O), Zn at 2.05 Å (4 O), Ga at 2.11 Å (5 O); H at 0.974 Å", "from_the_defect_Å": 0.97, "in_the_perfect_film": "Zn at 1.86 Å (3 O), Zn at 2.01 Å (5 O), Ga at 2.11 Å (5 O), Zn at 2.17 Å (4 O)", "moved_from_there_Å": 0.16, "in_the_perfect_film_in_r²SCAN": {"C_Q_MHz": 4.91, "η": 0.54}, "C_Q_MHz": {"r²SCAN": -5.9, "LAK": -6.17, "HSE06": -5.96}, "η": {"r²SCAN": 0.4, "LAK": 0.38, "HSE06": 0.39}}, {"nucleus": "⁶⁷Zn of atom 48", "is": "a metal with a share of the trapped electrons", "neighbours": "O at 2.02, 2.05 and 2.07 Å; nearest metal Zn at 2.51 Å", "from_the_defect_Å": 5.13, "in_the_perfect_film": "O at 1.90, 1.98, 2.01 and 2.09 Å; nearest metal Zn at 2.81 Å", "moved_from_there_Å": 0.43, "s_electrons_gained_in_r²SCAN": 0.07, "in_the_perfect_film_in_r²SCAN": {"C_Q_MHz": -23.5, "η": 0.9}, "C_Q_MHz": {"r²SCAN": 17.6, "LAK": 18.2, "HSE06": 18.5}, "η": {"r²SCAN": 0.56, "LAK": 0.61, "HSE06": 0.65}}, {"nucleus": "⁶⁷Zn of atom 34", "is": "a metal with a share of the trapped electrons", "neighbours": "O at 1.99, 2.13 and 2.22 Å; nearest metal Zn at 2.51 Å", "from_the_defect_Å": 2.69, "in_the_perfect_film": "O at 1.91, 1.92, 1.99 and 2.17 Å; nearest metal Zn at 2.80 Å", "moved_from_there_Å": 0.75, "s_electrons_gained_in_r²SCAN": 0.05, "in_the_perfect_film_in_r²SCAN": {"C_Q_MHz": 28.8, "η": 0.33}, "C_Q_MHz": {"r²SCAN": 28.3, "LAK": 29.0, "HSE06": 29.1}, "η": {"r²SCAN": 0.6, "LAK": 0.63, "HSE06": 0.66}}], "other_atoms_within_4_Å": {"columns": "the atom (and its neighbours), its distance from the defect in Å, C_Q in MHz in the perfect film in r²SCAN, the same here in r²SCAN, LAK and HSE06, and η here in r²SCAN", "rows": ["O 76 (GaZn2) 2.01 5.65 5.06 4.72 5.21 0.62", "Zn 50 (5 O) 2.45 -14.4 11.8 12.1 11.8 0.87", "Zn 33 (4 O, was 3 O) 2.63 50.4 28.0 28.5 28.5 0.44", "O 109 (Ga3) 2.71 5.76 5.82 5.50 5.98 0.18", "O 99 (Ga2Zn2) 2.78 -2.91 -2.97 -2.80 -3.13 0.84", "Ga 7 (5 O) 2.79 -13.4 -13.2 -13.4 -13.9 0.22", "Ga 10 (4 O) 2.82 17.4 15.5 15.6 16.1 0.65", "Ga 11 (4 O) 2.83 8.7 11.3 11.4 11.8 0.68", "O 75 (Ga2Zn) 2.87 5.55 5.31 4.97 5.51 0.95", "O 145 (InZn3) 3.06 -2.17 -1.74 -1.66 -1.85 0.74", "O 98 (InGaZn2) 3.13 -1.98 3.23 3.15 3.25 0.43", "Zn 55 (4 O, was 5 O) 3.15 -10.5 -16.1 -16.3 -16.7 0.50", "Zn 67 (4 O) 3.38 -26.3 -25.9 -26.1 -27.1 0.38", "O 114 (Ga2Zn) 3.47 4.13 4.46 4.20 4.60 0.58", "O 107 (InZn3, was Zn3) 3.48 3.96 3.26 3.14 3.36 0.83", "O 132 (Ga2Zn2) 3.52 2.48 2.85 2.75 2.95 0.08", "O 77 (Ga2Zn) 3.76 5.84 5.69 5.34 5.85 0.59", "O 112 (InGaZn2) 3.84 -5.05 -3.47 -3.29 -3.65 0.96"]}, "run_times": ["r²SCAN ground state, with core levels and field gradients, in VASP, 2 runs (154 to 155 atoms): 439 to 485 s each on 16 vCPUs (Intel Xeon).", "LAK ground state, with core levels and field gradients, in VASP (155 atoms): 949 s on 16 vCPUs (AMD EPYC).", "HSE06 ground state, with core levels and field gradients, in VASP (155 atoms): 2,512 s on 16 vCPUs (AMD EPYC)."]}